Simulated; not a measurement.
{"formula": "YAu2Zn9", "space_group": "I4_1/amd", "property": "optical response and colour of a metal", "method": {"name": "r²SCAN", "program": "dft", "known_error": "In our tests on 21 metals, its reflectance near 633 nm missed the measured one by 4 percentage points in the median, but by 19 to 28 in copper, TiN and AuAl₂, and in an earlier test by 38 in VN."}, "notes": ["The spectrum is that of independent particles, without local fields or spin–orbit coupling. The free electrons' damping isn't calculated, but taken as 0.1 eV. The transitions between bands are smeared by 0.1 eV, and their lifetimes, which would smooth peaks and dips, are left out.", "A reflectance is a flat surface's at normal incidence, and the colour is that of its mirror reflection in daylight. They and ε are means over polarisations. The film is free-standing and has that mean ε, and the sunlight is AM1.5G. The sphere is far smaller than the wavelength, and a value for a range is a mean over photon energy. The dip is the lowest clear local minimum from 390 to 750 nm, and its place is only rough.", "The lowest plasmon is taken as the first energy at which ε₁ rises through zero with an ε₂ under 2, or under 5 if that zero is sharp. The strongest peak of energy loss can lie far higher. Over 8 eV ε₁ often grazes zero, so the plasmon can be many eV wide, and another zero could have counted. Its energy hasn't been tested against measurement."], "structure": {"origin_choice": 2, "cell": {"a": 10.598, "c": 6.838}, "sites": [["Y", "4a", 0, 0.75, 0.125], ["Au", "8d", 0, 0, 0.5], ["Zn", "4b", 0, 0.25, 0.375], ["Zn", "32i", 0.121, 0.0421, 0.172]], "relaxed_in": "r²SCAN", "starting_structure": "a calculated one from the Alexandria database"}, "values": {"unscreened_plasma_energy_of_free_electrons_eV": 4.22, "least_unscreened_plasma_energy_over_polarisations_eV": 3.68, "polarisation_of_plasmon_and_onset": "across c", "lowest_plasmon_eV": 12.37, "interband_onset_eV": null, "reflectance_percent": {"450 nm": 64, "550 nm": 63, "633 nm": 64, "650 nm": 64}, "permittivity_at_633_nm": {"ε1": -8.0, "ε2": 30}, "dip_in_reflectance": {"wavelength_nm": 480, "reflectance_percent": 62}, "interband_ε2": {"0.5 eV": 68, "0.75 eV": 64, "1 eV": 51, "1.25 eV": 45, "1.5 eV": 37, "2 eV": 29, "3 eV": 17, "5 eV": 4.3}, "plasmonic_quality_−ε1/ε2_at_633_nm": 0.26, "colour_CIELAB": {"L*": 84, "a*": 1, "b*": 0, "C*": 1}, "sunlight_absorbed_by_an_opaque_piece_percent": 34, "daylight_through_a_10_nm_film_percent": 16, "width_of_hyperbolic_range_eV": 0.0, "absorption_of_a_small_sphere_in_water_um2_per_um3": {"400 to 700 nm": 11, "700 to 1350 nm": 3.6}, "mean_interband_ε2_from_800_to_2500_nm": 52}, "ground_state": {"method": "r²SCAN", "program": "dft", "energy_above_hull_meV_per_atom": 0, "magnetic_order": "none"}, "notes_on_the_results": {"notes": ["The free electrons' plasma energy is 4.22 eV (4.5 across c and 3.7 along c). The plasmon is given for light polarised across c, where the crystal conducts best. With the transitions between bands, the lowest plasmon lies at 12.37 eV, where that polarisation's ε₁ rises through zero and ε₂, with the free electrons' part, is 1.2.", "For light polarised across c, the ε₂ of the transitions between bands is already over 1 at 0.3 eV, the lowest energy that is looked at, so no onset is given. A clear window, in which it stays under 1 just above the plasmon, is looked for only where the plasmon lies under 5 eV.", "At 633 nm, depending on the polarisation, it reflects 61% across c and 71% along c, a contrast of 9 points by the unrounded values.", "The absorption of a small sphere of it in water has no strong, clear peak between 0.5 and 5 eV, but rises to 101 μm² per μm³ by 5 eV. The sphere's plasmon needs ε₁ near −3.5 and a small ε₂.", "From 0.44 eV to 1.38 eV, ε₁ is negative for one polarisation and positive for another. But to count as hyperbolic it has to be larger in size than ε₂ in both, and no such range is 0.05 eV wide. Within that stretch it comes nearest at 0.56 eV, where ε is −32 + 84i across c and 24 + 65i along c."]}, "run_times": {"this_property": ["r²SCAN single point with independent-particle optics (24 atoms, 160 k-points, 80-point k-mesh for the optics, 285 bands, k·p interpolation between the k-points): 4.0 min on 4 vCPUs (Intel Xeon)."]}}